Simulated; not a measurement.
{"material": "amorphous Al₂O₃", "defect": "interstitial Cl", "method": "These results are calculated by density functional theory, in the hybrid HSE06 unless a key names another functional. The film is modelled by 6 periodic cells, with no surface, which were chosen from 8 for a low energy and a wide gap. First the learned potential PET-MAD-S 1.6 quenched them from the melt at about 60 K/ps, with springs to keep hot anions from pairing. r²SCAN then aged each by keeping whichever of over 100 local disturbances lowered it, and r²SCAN+rVV10 relaxed it to zero stress. Plain r²SCAN then relaxed its atoms once more. Each site is a random hollow of a cell. The film only relaxes about the defect, and isn't melted or annealed with it, so an impurity that was there during growth may be bonded otherwise. The search can move the defect by a bond or more, and to another place at each charge. Our plane-wave PAW DFT code relaxed each charge at fixed volume and spin, first in r²SCAN (500 eV) from distorted starts and from the neighbouring charges' structures, and then in HSE06 (450 eV) from the best of those, at the k-point (¼, ¼, ¼), with Γ too for the band edges. Spin–orbit coupling and zero-point motion are left out. Charged cells have Kumagai and Oba's correction, and vertical levels that of Gake et al., both in our own code, with the film's dielectric constants from perturbation theory in r²SCAN, at Γ in one to three of its cells.", "known_error": "In our tests, mostly on vacancies, H and main-group guests in oxides and nitrides, a site's thermodynamic level in HSE06 moved by 0.05 eV in VASP at the same structures (root mean square), by 0.2 in a cell four times as large, and by 0.2 with 60% more starts, which moved a mean of six sites by 0.1. Most hardly moved, and a few by 1 eV or more. Those starts moved HSE06's vertical levels by 0.4 eV, and formation energies in both HSE06 and r²SCAN by 0.2, apart from two sites in Si₃N₄. Where we compared them, HSE06's gaps of such cells lay from about 1.5 eV under measured ones (SiO₂ and AlN) to about 1 over (Nb₂O₅), so whether a level near an edge is in a real film's gap isn't settled.", "check_against_measurements": "In HSE06, eleven vertical levels in amorphous oxides were 0.9 eV from measured absorption, photoemission and detrapping energies (root mean square), which misses our bar of 0.6, though an absorption also has the attraction that these leave out. The error in a change was 1.2 eV, against 2.1 for predicting none. HSE06's thermodynamic levels in two silicate glasses failed against redox potentials in melts: under 80% of pairs were in order, and changes were worse than predicting none. A melt compensates each charge and these cells don't, and the errors follow the defect's charge, by about 1 eV for each unit.", "definitions": "A level is the Fermi level at which two relaxed charges are equal in energy, whatever barrier lies between them. A vertical level keeps the atoms of its first charge, and has no attraction between electron and hole. Each method's edges are its own highest filled and lowest empty levels of the same cell with nothing added. They can be tail states, and they and the film's own traps can lie on the miscoordinated atoms that a fast quench leaves. U is the level at which a charge gains an electron less that at which it loses one. It is given only at sites where every carrier is on or beside the defect, so its mean needn't be the difference of the mean levels. A carrier counts as spread if under about half of it lies in a sphere of 15 atoms' volume. So small a cell can't hold a shallow, hydrogen-like state. A state with no unpaired electron is spin-restricted. Each method has its own state of each charge, which is the lowest that it found, except that one with a spread carrier has to be 0.7 eV lower to count, and one with a carrier trapped elsewhere 0.5 eV. Charges that weren't tried can be lower, as the film itself can trap further carriers. A bond is any contact within 0.45 Å of the covalent radii's sum that no third atom bridges at over 80°. Formation energies have the Fermi level at the method's own valence edge, and exchange atoms with Cl₂ molecules. They leave out what the glass itself gained, where undoing the defect shows a gain. An atom's spin or share is that in its Voronoi cell.", "charges_tried": ["+1", "0", "−1"], "site": "6 of 6", "place_angstrom": [5.74, 0.63, 1.3], "the_host_cells_atoms_by_number_of_bonds_in_r2scan": {"Al": {"4": 23, "5": 18, "6": 3}, "O": {"2": 2, "3": 60, "4": 4}}, "structure_before_relaxing_made_from_the_r2scan_host": {"lattice_angstrom": [[10.379, -0.126, -0.168], [-0.122, 10.994, 0.298], [-0.164, 0.294, 10.325]], "positions_angstrom": {"Al1": [9.37, 5.5, 9.98], "Al2": [4.65, 4.14, 8.92], "Al3": [6.24, 9.67, 0.53], "Al4": [5.31, 1.0, 8.33], "Al5": [2.15, 4.43, 6.67], "Al6": [9.16, 10.41, 7.39], "Al7": [10.15, 7.38, 1.06], "Al8": [6.72, 7.25, 6.27], "Al9": [5.57, 5.66, 3.26], "Al10": [0.75, 8.6, 6.04], "Al11": [1.83, 10.7, 7.97], "Al12": [3.55, 9.36, 9.43], "Al13": [1.16, 7.33, 8.89], "Al14": [2.05, 1.73, 5.33], "Al15": [7.47, 1.43, 6.8], "Al16": [10.28, 11.08, 3.56], "Al17": [8.65, 8.2, 3.78], "Al18": [3.04, 5.98, 4.01], "Al19": [3.95, 3.55, 1.84], "Al20": [4.0, 6.62, 7.93], "Al21": [2.92, 0.42, 2.65], "Al22": [7.67, 2.97, 0.29], "Al23": [0.22, 1.63, 0.87], "Al24": [8.01, 4.48, 5.14], "Al25": [8.55, 0.62, 9.44], "Al26": [1.61, 8.7, 3.57], "Al27": [1.1, 4.72, 2.21], "Al28": [7.91, 8.29, 9.04], "Al29": [9.87, 2.8, 3.22], "Al30": [7.86, 5.78, 2.03], "Al31": [0.35, 6.05, 4.68], "Al32": [4.38, 8.55, 2.34], "Al33": [7.7, 0.39, 2.15], "Al34": [0.78, 10.07, 10.88], "Al35": [10.03, 5.36, 7.37], "Al36": [4.69, 3.72, 5.64], "Al37": [6.99, 10.04, 4.84], "Al38": [2.98, 2.4, 10.17], "Al39": [3.97, 9.02, 6.15], "Al40": [5.11, 0.81, 4.88], "Al41": [5.52, 6.89, 0.17], "Al42": [7.06, 4.31, 7.69], "Al43": [6.58, 2.65, 3.2], "Al44": [0.52, 2.28, 8.1], "O45": [4.55, 5.19, 4.71], "O46": [7.18, 8.22, 4.81], "O47": [6.41, 8.48, 9.95], "O48": [0.77, 9.97, 4.61], "O49": [6.97, 5.53, 6.29], "O50": [1.69, 1.3, 7.05], "O51": [0.57, 3.09, 1.83], "O52": [8.92, 2.34, 10.09], "O53": [8.6, 4.95, 8.4], "O54": [5.81, 9.51, 2.21], "O55": [10.44, 4.52, 3.46], "O56": [5.61, 1.06, 6.58], "O57": [8.2, 3.13, 3.87], "O58": [7.76, 3.13, 6.46], "O59": [5.17, 9.98, 5.28], "O60": [2.89, 7.78, 8.69], "O61": [2.81, 4.63, 2.67], "O62": [3.76, 3.77, 0.11], "O63": [8.71, 7.18, 10.12], "O64": [7.9, 10.87, 6.22], "O65": [0.64, 3.85, 7.33], "O66": [8.39, 4.48, 0.94], "O67": [7.63, 10.67, 0.83], "O68": [3.2, 5.08, 7.87], "O69": [5.5, 3.97, 2.48], "O70": [1.29, 2.3, 9.73], "O71": [0.74, 8.18, -0.24], "O72": [4.92, 7.58, 6.72], "O73": [1.93, 5.6, 5.42], "O74": [5.42, 2.56, 4.56], "O75": [4.33, 7.06, 3.25], "O76": [9.32, 1.2, 2.35], "O77": [6.41, 3.8, 9.38], "O78": [3.05, 9.62, 2.83], "O79": [6.94, 1.99, 1.59], "O80": [3.31, 0.85, 4.36], "O81": [7.06, 1.18, 8.53], "O82": [4.19, 8.06, 0.6], "O83": [9.46, 1.14, 7.66], "O84": [2.98, 3.16, 5.77], "O85": [8.5, 10.0, 3.59], "O86": [2.47, 8.45, 5.41], "O87": [6.21, 6.28, 1.62], "O88": [0.34, 5.85, 1.19], "O89": [2.14, 10.47, 9.74], "O90": [10.05, 7.63, 4.68], "O91": [1.61, 6.89, 3.4], "O92": [10.93, 8.78, 1.91], "O93": [3.58, 1.74, 1.61], "O94": [5.32, 3.91, 7.24], "O95": [10.02, 11.2, 10.48], "O96": [4.12, 2.17, 8.88], "O97": [3.39, 10.0, 7.56], "O98": [0.5, 5.73, 9.14], "O99": [4.87, 10.58, 9.69], "O100": [1.16, 11.48, 2.37], "O101": [6.63, 0.63, 3.67], "O102": [5.1, 6.08, 9.18], "O103": [7.79, 7.94, 7.4], "O104": [0.53, 7.24, 7.24], "O105": [0.4, 9.88, 7.29], "O106": [7.31, 5.49, 3.72], "O107": [0.53, 1.77, 4.43], "O108": [8.49, 9.93, 8.92], "O109": [8.81, 7.24, 2.33], "O110": [9.52, 5.26, 5.68], "Cl111": [5.74, 0.63, 1.3]}}, "gap_in_hse06_ev": 5.28, "gap_in_r2scan_ev": 4.16, "levels": [{"charges": "+1/0", "above_valence_edge_in_hse06_ev": 1.73, "below_conduction_edge_in_hse06_ev": 3.55, "above_valence_edge_in_r2scan_ev": 0.66}, {"charges": "0/−1", "above_valence_edge_in_hse06_ev": 1.27, "below_conduction_edge_in_hse06_ev": 4.01, "above_valence_edge_in_r2scan_ev": 0.56}, {"charges": "+1/−1", "above_valence_edge_in_hse06_ev": 1.5, "below_conduction_edge_in_hse06_ev": 3.78, "above_valence_edge_in_r2scan_ev": 0.61}], "vertical_levels": [{"from_charge": "+1", "to_charge": "0", "above_valence_edge_in_hse06_ev": 5.14, "below_conduction_edge_in_hse06_ev": 0.14}, {"from_charge": "0", "to_charge": "−1", "above_valence_edge_in_hse06_ev": 3.21, "below_conduction_edge_in_hse06_ev": 2.07}], "u_by_charge_in_hse06_ev": {"0": -0.46}, "states_in_hse06": [{"charge": "+1", "unpaired_electrons": 0, "carriers": "on or beside the defect", "lowest_of_the_charges_tried_at_fermi_levels": "below 1.50 eV", "formation_energy_in_hse06_ev": 0.41, "formation_energy_in_r2scan_ev": 1.1, "correction_included_in_hse06_ev": 0.35, "bonds_of_the_added_Cl": "O at 1.72, Al at 2.46 Å", "new_bonds_between_anions": ["O93–Cl111 at 1.72 Å"], "other_minima": [{"uncorrected_energy_over_this_in_hse06_ev": 1.27, "unpaired_electrons": 2, "carriers": "some trapped elsewhere in the film"}], "unpaired_electrons_tried_in_either_method": [0, 2], "starts": {"HSE06": 2, "r²SCAN": 22}, "largest_force_ev_per_angstrom": 0.037, "relaxed_positions_of_atoms_that_moved_over_0.15_angstrom": {"Al10": [0.83, 8.45, 6.26], "Al13": [1.18, 7.27, 9.04], "Al19": [3.98, 3.72, 1.73], "Al21": [2.57, -0.13, 3.12], "Al26": [1.41, 8.49, 3.65], "Al32": [4.26, 8.41, 2.27], "Al34": [0.8, 10.14, 11.04], "Al38": [2.89, 2.57, 10.01], "O48": [1.06, 10.15, 4.42], "O54": [5.5, 9.62, 2.12], "O62": [3.72, 3.91, 0.01], "O71": [0.83, 8.17, -0.1], "O78": [2.88, 9.24, 2.9], "O90": [10.25, 7.76, 4.66], "O91": [1.56, 6.73, 3.38], "O92": [10.75, 8.78, 2.01], "O93": [3.53, 1.96, 1.44], "O100": [1.25, 11.4, 2.22], "O104": [0.48, 7.18, 7.39], "Cl111": [4.45, 0.52, 1.67]}}, {"charge": "0", "unpaired_electrons": 1, "carriers": "on or beside the defect", "formation_energy_in_hse06_ev": 2.14, "formation_energy_in_r2scan_ev": 1.76, "bonds_of_the_added_Cl": "Al at 2.27, Al at 2.52 Å", "atoms_with_most_spin": [{"atom": "O54", "spin": 0.53, "from_the_added_atom_angstrom": 2.3, "bonds": "Al at 1.78, Al at 1.82 Å"}, {"atom": "Cl111", "spin": 0.38}], "other_minima": [{"uncorrected_energy_over_this_in_hse06_ev": 0.25, "unpaired_electrons": 1}], "unpaired_electrons_tried_in_either_method": [1], "starts": {"HSE06": 2, "r²SCAN": 22}, "largest_force_ev_per_angstrom": 0.023, "relaxed_positions_of_atoms_that_moved_over_0.15_angstrom": {"Al32": [4.25, 8.43, 2.3], "Al34": [0.81, 10.14, 11.02], "O54": [5.85, 9.21, 2.19], "O71": [0.84, 8.2, -0.13], "O78": [2.97, 9.48, 2.86], "O79": [7.08, 2.07, 1.64], "O93": [3.23, 1.99, 1.64], "O99": [4.96, 10.43, 9.5], "O100": [1.2, 11.34, 2.27], "Cl111": [4.94, 0.24, 1.45]}}, {"charge": "−1", "unpaired_electrons": 0, "lowest_of_the_charges_tried_at_fermi_levels": "above 1.50 eV", "formation_energy_in_hse06_ev": 3.4, "formation_energy_in_r2scan_ev": 2.31, "correction_included_in_hse06_ev": 0.04, "bonds_of_the_added_Cl": "Al at 2.25, Al at 2.43, Al at 2.53 Å", "unpaired_electrons_tried_in_either_method": [0], "starts": {"HSE06": 1, "r²SCAN": 12}, "largest_force_ev_per_angstrom": 0.031, "relaxed_positions_of_atoms_that_moved_over_0.15_angstrom": {"Al6": [9.18, 10.59, 7.38], "Al16": [10.51, 11.2, 3.57], "Al19": [3.87, 3.72, 1.84], "Al32": [4.23, 8.46, 2.31], "Al37": [6.45, 9.64, 4.02], "Al44": [0.67, 2.31, 8.14], "O46": [7.03, 8.02, 4.68], "O47": [6.53, 8.46, 10.12], "O54": [5.83, 9.15, 2.36], "O59": [5.01, 9.86, 5.1], "O61": [2.74, 4.77, 2.64], "O64": [8.08, 11.15, 6.19], "O67": [7.49, 10.73, 0.82], "O76": [9.38, 1.13, 2.48], "O79": [7.09, 2.1, 1.64], "O83": [9.67, 1.15, 7.87], "O85": [8.18, 9.84, 3.38], "O93": [3.15, 2.14, 1.8], "O99": [5.01, 10.38, 9.39], "O101": [6.46, 0.52, 3.49], "O103": [7.61, 7.94, 7.42], "O107": [0.68, 1.84, 4.41], "Cl111": [4.68, 0.33, 1.04]}}]}